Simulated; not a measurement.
{"formula": "Fr3Cu2Cl6", "space_group": "I4/mmm", "property": "orbital make-up of the electronic states", "method": {"name": "r²SCAN+rVV10, with Löwdin's projections of the states", "program": "our DFT code", "known_error": "In our tests on 61 crystals, our DFT code and VASP agreed within 0.05 eV on a centre and 1 point on a share nine times in ten, but another choice of orbitals often changes a share by 10 to 60% of itself, and typically moves a centre by 0.1 eV, or by 0.3 for an early metal's d and 0.7 for a metal's p."}, "notes": ["Our DFT code projects the states on free atoms' orbitals, made orthogonal by Löwdin's method, and our own script averages over energy, so counts and shares are approximate.", "A shell's centre is the mean energy of the middle 80% of its filled states, over all its element's atoms, and its marks are the means around their 10% and 90% points. Its count includes its share of the bonds, so a formally empty shell has one too.", "Energies are from the Fermi level, and states are counted down to −12 eV, or −17 for Cl 3p. A shell may have gaps between its marks, so its centre is a mean and needn't be a level. Weight in a distant band can pull a mark far out, and the centre too.", "Densities of states are of both spins, and are converged to about 5%, except beside narrow peaks and in dips. Those at the Fermi level are averaged over about 0.1 eV, so beside a steep edge they take in its tail.", "The empty d shell of Fr isn't projected on, though those of Ca, Sr and Ba are. So the other atoms' figures take in part of that weight, and can read up to about a fifth higher than they would beside one of those three.", "The rest of the states lies in shells that aren't named, such as most elements' outer s, or in no orbital, as between the atoms. Most metals' empty p shells aren't projected on, so their neighbours' counts and shares take in part of that weight.", "The values leave out spin–orbit coupling.", "The remaining notes are on the crystal's structure and ground state.", "Nearly all the compounds of Fr from which the hull is built are copies of like elements' compounds, so a missing competing phase is likelier than usual.", "r²SCAN binds monovalent Cu in halides too weakly against divalent Cu and the metal, by 0.3 to 0.5 eV for each Cu atom in our tests against measurement. So it makes the real CuCl, CuBr and CuI unstable, and halides with less Cu too stable.", "Without a U, r²SCAN+rVV10 can turn an insulating oxide or halide with moments into a metal.", "r²SCAN+rVV10 can give a metal moments that are too large, or that the real one lacks, and can choose the wrong order."], "caution": "The crystal's structure or ground state is in some doubt; see the notes after the results.", "structure": {"cell": {"a": 4.841, "c": 28.352}, "sites": [["Fr", "2a", 0, 0, 0], ["Fr", "4e", 0, 0, 0.1839], ["Cu", "4e", 0, 0, 0.3943], ["Cl", "4e", 0, 0, 0.31], ["Cl", "8g", 0, 0.5, 0.0901]], "relaxed_in": "r²SCAN+rVV10", "starting_structure": "a guess, made by putting other elements into another crystal's structure, with its cell estimated from like compounds, by learned potentials and a fit to DFT's volumes"}, "values": {"filled_shells": {"Cu 3d": {"electrons_per_atom": 9.6, "centre_eV": -1.55, "lower_mark_eV": -3.4, "upper_mark_eV": -0.6}, "Cl 3p": {"electrons_per_atom": 5.7, "centre_eV": -2.78, "lower_mark_eV": -4.8, "upper_mark_eV": -1.2}}, "states_at_the_fermi_level_per_eV_per_atom": 0.13, "mean_states_per_eV_per_atom_in_ranges_from_the_fermi_level": {"−1.5 to 0 eV": 1.05, "−0.3 to 0 eV": 0.13, "0 to 0.3 eV": 0.18, "0 to 1.5 eV": 0.061}, "shares_at_the_fermi_level_percent": {"Cu 3d": 65, "Cl 3p": 32, "the rest": 3}, "states_at_the_fermi_level_per_eV_per_atom_of_its_element": {"Cu 3d": 0.45, "Cl 3p": 0.074}}, "ground_state": {"method": "r²SCAN+rVV10", "program": "our DFT code", "energy_above_hull_meV_per_atom": 36, "magnetic_order": "antiferromagnetic"}, "notes_on_the_results": {"notes": ["Within 1.5 eV of the Fermi level the density of states, per eV and atom and averaged over about 0.1 eV, is highest (2.56) at −1.30 eV. It stays above half of that from −1.53 to −1.07 eV, which reaches beyond those 1.5 eV. Within 1.5 eV of the Fermi level it is lowest (0.000) at +1.40 eV.", "The remaining notes are on the crystal's structure and ground state.", "In its magnetic order, a distortion shifts atoms by up to 0.02 Å, which is averaged out in the structure that is given."]}, "run_times": {"this_property": ["Our DFT code, r²SCAN+rVV10 single point with density of states (22 atoms, 256 k-points, 1,372-point k-mesh for the density of states, spin-polarised): 10 min on 16 vCPUs (Intel Xeon)."]}}